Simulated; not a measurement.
{"formula": "RbO2", "space_group": "Immm", "property": "band gap", "method": {"name": "HSE06, without phonons or spin–orbit coupling", "program": "dft", "known_error": "We have no test on such magnets, and in our tests on 44 magnetic insulators of 3d metals HSE06 missed the measured gap by 0.7 eV on average."}, "notes": ["The least direct gap is taken within one spin.", "HSE06's band edges were sought on its k-mesh, at points where the ground state's bands lie at or near their edges, and where its own levels pointed to a narrower gap. So a place that symmetry doesn't fix is usually taken from those bands, and is only rough.", "Coordinates of k are in the reciprocal axes of the conventional cell.", "The remaining notes are on the crystal's structure and ground state.", "r²SCAN can choose the wrong magnetic order, or give one to a crystal that really has none."], "caution": "The crystal's structure or ground state is in some doubt; see the notes after the results.", "values": {"band_gap_eV": 1.99, "gap_type": "indirect", "valence_top_at": "zone-boundary point k = (0, 0, 1)", "conduction_bottom_at": "near k = (0.5, 0.5, 0.5)", "least_direct_gap_eV": 2.44, "least_direct_gap_at": "near k = (0.52, 0, 0)", "sizes_of_the_largest_moments_within_atomic_spheres_μB": {"O": 0.32}}, "structure": {"cell": {"a": 3.895, "b": 4.317, "c": 7.002}, "sites": [["Rb", "2a", 0, 0, 0], ["O", "4i", 0, 0, 0.4049]], "relaxed_in": "r²SCAN", "starting_structure": "a measured one from the Crystallography Open Database"}, "ground_state": {"method": "r²SCAN", "program": "dft", "energy_above_hull_meV_per_atom": 0, "band_gap_eV": 0.21, "magnetic_order": "ferromagnetic", "kind_of_order_is_decided_in_this_method": false}, "notes_on_the_results": {"notes": ["Both edges belong to the minority spin.", "The remaining notes are on the crystal's structure and ground state.", "Its volume ends 8% smaller than in the measured structure from which it began, which is beyond the usual error.", "The crystal's relaxation began in space group I4/mmm with 3 atoms in the primitive cell, and didn't keep that symmetry.", "The magnetic order is undecided, since an order that lay near or below parallel spins in rougher runs has no final run on this structure.", "The gap depends on the magnetic order: on the k-points of the final runs in r²SCAN, an order with opposed spins at +2.9 meV per O has a gap about 0.3 eV wider than the given order's."]}, "run_times": {"this_property": ["HSE06 single point with band energies, 2 runs (3 atoms, 135 k-points, spin-polarised): 6 s (bands at 8 k-points) and 9 s (bands at 9 k-points) on 16 vCPUs."]}}